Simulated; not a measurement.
{"formula": "Fr3MoF7", "space_group": "P4/mbm", "property": "electric field gradients and quadrupole couplings", "method": {"name": "r²SCAN+U (U = 2.7 eV on Mo)", "program": "dft", "known_error": "In our tests on 74 crystals, none a known magnet or with a U, 83 quadrupole couplings lay typically 10% from the measured ones, but small ones can be far off, and in four salts with nearly degenerate d orbitals Fe's Mössbauer splittings were mostly 1.6 to 3 times too large."}, "notes": ["The gradients are for atoms at rest. Vzz is the tensor's principal value of largest size. A coupling is the size of eQVzz/h, for the isotope's tabulated quadrupole moment Q (Stone, IAEA, INDC(NDS)-0833, 2021). A site's number counts its element's sites in the structure's order.", "We haven't compared a gradient at Fr1 and Fr2 with measurement, so the known error doesn't cover it.", "The gradients are those of the magnetic state, whose order, uneven filling of the orbitals or slight distortion can give a site a gradient or an asymmetry that the structure's symmetry forbids. Where it makes a site's atoms differ, the largest is given. An NQR line leaves out the hyperfine field of that order, which would split it.", "The values leave out spin–orbit coupling.", "The remaining notes are on the crystal's structure and ground state.", "Nearly all the compounds of Fr from which the hull is built are copies of like elements' compounds, so a missing competing phase is likelier than usual.", "The gap in r²SCAN+U may be too narrow, but a U on Mo or W can also open a gap in a crystal that is really a metal.", "r²SCAN+U can choose the wrong magnetic order, or give one to a crystal that really has none."], "caution": "The crystal's structure or ground state is in some doubt; see the notes after the results.", "values": {"sites": {"Fr1": {"Vzz_1e21_V_per_m2": -5.05, "asymmetry": 0.0}, "Fr2": {"Vzz_1e21_V_per_m2": 4.57, "asymmetry": 0.4}, "Mo": {"Vzz_1e21_V_per_m2": -16.7, "asymmetry": 0.18, "Vzz_axis": "at right angles to c (towards a neighbouring F)", "isotope": "95Mo", "quadrupole_coupling_size_MHz": 8.89, "highest_NQR_line_MHz": 2.65}, "F1": {"Vzz_1e21_V_per_m2": 0.37, "asymmetry": 0.0}, "F2": {"Vzz_1e21_V_per_m2": 8.02, "asymmetry": 0.03}, "F3": {"Vzz_1e21_V_per_m2": 6.71, "asymmetry": 0.74}}}, "structure": {"cell": {"a": 8.694, "c": 6.462}, "sites": [["Fr", "2a", 0, 0, 0], ["Fr", "4h", 0.1929, 0.6929, 0.5], ["Mo", "2d", 0, 0.5, 0], ["F", "2b", 0, 0, 0.5], ["F", "4g", 0.1635, 0.6635, 0], ["F", "8k", 0.3899, 0.8899, 0.216]], "relaxed_in": "r²SCAN+U (U = 2.7 eV on Mo)", "starting_structure": "a guess, made by putting other elements into another crystal's structure, with its cell estimated from like compounds, by learned potentials and a fit to DFT's volumes"}, "ground_state": {"method": "r²SCAN+U", "program": "dft", "energy_above_hull_meV_per_atom": 0, "magnetic_order": "ferromagnetic", "kind_of_order_is_decided_in_this_method": false}, "notes_on_the_results": {"notes": ["By Löwdin's projections, Mo's d orbitals hold 3.79 electrons, and dxy + dx²−y² − (dxz + dyz)/2 − dz² is −0.69, with z along the axis of Vzz. These counts move charge from anions to cations, so they compare only between sites with like neighbours, and to about 0.03 electron. A positive imbalance makes Vzz more positive, but uneven p orbitals, which aren't counted, often outweigh it.", "The remaining notes are on the crystal's structure and ground state.", "The magnetic order is undecided, since the lowest states are too close to rank with confidence.", "The electrons with a U may settle in several states, and this is the lowest that a search found in this cell."]}, "run_times": {"this_property": ["r²SCAN+U single point with electric field gradients (22 atoms, 72 k-points, spin-polarised): 45 s on 16 vCPUs (Intel Xeon).", "r²SCAN+U single point (22 atoms, 72 k-points, spin-polarised): 61 s on 16 vCPUs (Intel Xeon).", "Together these used 28 vCPU-minutes."]}}